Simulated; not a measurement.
{"formula": "V2Co2Ir", "space_group": "P4/mbm", "property": "relaxed structure and formation energy", "method": {"name": "r²SCAN", "program": "dft", "known_error": "On magnetic metals in our tests, it missed measured formation enthalpies by 0.08 eV per atom and volumes by 2% on average. Its competing phases and elements may have used any of our builds. Put on one zero, their energies agreed within 0.13 meV per atom in nine of ten, but about one magnetic run in fifty ended in another state."}, "notes": ["A learned potential took the relaxation's first steps, and DFT finished it. No distortion of lower symmetry was looked for, except any that an order of spins or orbitals brings, so the crystal may be unstable against one.", "The values with spin–orbit coupling rest on a further run, with no atom moved and the spins started along c. All the others leave it out.", "The hull is built from a list of measured and predicted phases of these elements, in the same method. Most of those were relaxed by a learned potential and then loosely by DFT, which in a few left the potential's cell as it was.", "In our tests the cohesive energies of 22 transition metals missed by 0.4 eV per atom on average, and a compound carries its elements' errors in proportion.", "The states at the Fermi level are averaged over about 0.1 eV.", "The formation energy is relative to bcc V, ferromagnetic fcc Co (lower in r²SCAN than its usual form) and fcc Ir.", "Our list of phases has no other structure of this formula, so none was compared.", "r²SCAN puts the magnetic metals Cr, Fe and Co too low in energy beside many of their compounds, so one that has been made can seem unstable, most of all where that element is among its competing phases. In our tests, the formation energies of CoSb, Co₂P, Zr₂Co, HfCo₂, FeGe, FeSi and Cr₃Si lay about 0.1 to 0.2 eV per atom above measured ones, but those of Pt's alloys with Cr or Fe (CrPt₃, FePt, FePt₃ and Fe₃Pt) lay about as far below.", "r²SCAN can give a metal moments that are too large, or that the real one lacks, and can choose the wrong order."], "caution": "Some of these results are doubtful; see the notes after them.", "values": {"formation_energy_eV_per_atom": -0.184, "energy_above_hull_meV_per_atom": 162, "cohesive_energy_eV_per_atom": 5.37, "band_gap_eV": 0.0, "states_at_fermi_level_per_eV_per_atom": 0.76, "unenhanced_sommerfeld_coefficient_mJ_per_K2_per_mol_of_atoms": 1.8, "density_g_per_cm3": 11.32, "volume_Å3_per_atom": 12.09, "magnetic_order": "antiferromagnetic", "kind_of_order_is_decided_in_this_method": false, "net_moment_μB_per_formula_unit": 0.0, "formation_energy_with_spin_orbit_eV_per_atom": -0.188, "band_gap_with_spin_orbit_eV": 0.0, "states_at_fermi_level_with_spin_orbit_per_eV_per_atom": 0.8, "dimensions_of_bonding": 3, "is_polar": false, "nearest_neighbours_Å": {"V–Co": 2.31, "Co–Ir": 2.59}, "neighbours": {"V": "6 Co (2 at 2.31 and 4 at 2.45 Å), 2 V at 2.80 Å and 4 Ir at 2.80 Å", "Co": "6 V (2 at 2.31 and 4 at 2.45 Å), 3 Co (1 at 2.35 and 2 at 2.80 Å) and 2 Ir at 2.59 Å", "Ir": "4 Co at 2.59 Å, 2 Ir at 2.80 Å and 8 V at 2.80 Å"}, "lowest_mixture_of_other_formulas": [{"formula": "V3Ir", "space_group": "Pm-3n", "share_of_atoms": 0.4, "formation_energy_eV_per_atom": -0.563, "structure_is_from": "the Materials Project"}, {"formula": "Co", "share_of_atoms": 0.4}, {"formula": "VIr", "space_group": "Cmmm", "share_of_atoms": 0.2, "formation_energy_eV_per_atom": -0.605, "structure_is_from": "the Materials Project"}], "energy_above_that_mixture_meV_per_atom": 162}, "structure": {"cell": {"a": 6.576, "c": 2.795}, "sites": [["V", "4g", 0.176, 0.676, 0], ["Co", "4h", 0.3736, 0.8736, 0.5], ["Ir", "2b", 0, 0, 0.5]], "relaxed_in": "r²SCAN", "before_relaxation": {"source": "a calculated one from the Alexandria database", "space_group": "P4/mbm", "cell": {"a": 6.63, "c": 2.806}, "sites": [["V", "4g", 0.1752, 0.6752, 0], ["Co", "4h", 0.3729, 0.8729, 0.5], ["Ir", "2b", 0, 0, 0.5]]}}, "notes_on_the_results": {"notes": ["The magnetic order is undecided, since the lowest states are too close to rank with confidence."]}, "run_times": {"relaxation_and_ground_state": ["The learned potential PET-OMat, first guess at the structure, which DFT may not use (10 atoms): 8 s on 4 vCPUs (AMD EPYC).", "r²SCAN single point, 5 runs (spin-polarised): from 38 s (10 atoms, 72 k-points) to 4.0 min (20 atoms, 128 k-points, light settings) on 4 vCPUs (Intel Xeon), summing to 16 min.", "r²SCAN single point, 9 runs (20 atoms, spin-polarised, light settings): from 30 s (128 k-points) to 2.8 min (160 k-points) on 16 vCPUs, summing to 12 min.", "r²SCAN relaxation, 2 runs (10 atoms, spin-polarised): 20 s (288 k-points, 5 steps) and 32 s (704 k-points, 6 steps) on 16 vCPUs (Intel Xeon).", "r²SCAN single point, 26 runs (10 atoms): from 14 s (252 k-points, light settings) to 92 s (252 k-points, spin-polarised, light settings) on 4 vCPUs (Intel Xeon), summing to 20 min.", "r²SCAN single point, 12 runs (spin-polarised): from 7 s to 31 s (both of those: 10 atoms, 252 k-points, light settings) on 16 vCPUs, summing to 3.5 min.", "r²SCAN single point with band energies (10 atoms, 704 k-points, bands at 294 k-points, spin-polarised): 42 s on 16 vCPUs (Intel Xeon).", "r²SCAN single point with density of states (10 atoms, 275 k-points, 2,200-point k-mesh for the density of states, spin-polarised): 20 s on 16 vCPUs (Intel Xeon).", "r²SCAN+SOC single point with density of states (10 atoms, 275 k-points, 2,200-point k-mesh for the density of states): 75 s on 16 vCPUs (Intel Xeon).", "Together these used 7.4 vCPU-hours."]}}